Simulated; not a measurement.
{"material": "amorphous Ge₄₄Sb₁₉Se₃₇", "family": "selector and phase-change alloys", "design": {"base": "Ge", "second": "Sb", "second_percent": 19, "third": "Se", "third_percent": 37, "fourth": null, "fourth_percent": 0}, "nominal_atomic_percent": {"Ge": 44.0, "Sb": 19.0, "Se": 37.0}, "method": "One cell of this glass, which learned potentials quenched from the melt and DFT then relaxed. One cell's values scatter about the glass's. The melts were cooled under a load, which was chosen to bring six trial glasses near their measured densities. So fast a quench leaves more disorder than a real glass has, and the composition may really crystallise or unmix. VASP then calculated the cells in r²SCAN+rVV10 at one k-point, without spin. A cell counts as relaxed if no force is over 0.15 eV/Å. A learned potential proposes how the ions follow a strain or a field, and directions in which it slides are pinned. That can leave one cell's modulus a fifth too high. The moduli are Voigt's averages, an upper bound. Neighbours are counted within 0.4 Å of the sum of their covalent radii but not across four-membered rings, and their means are over the atoms. The mean bond length averages each kind of bond's median. The formation energy is from the elements' crystals and molecules, whose runs had their own cutoff and k-meshes, with no correction. The electrons' responses are plain r²SCAN's. The spectrum is of independent electrons on a finer mesh, with the empty bands raised by HSE06's shift. Tauc's line is fitted where α is 100,000 to 400,000 per cm. The index is at 1550 nm, from that spectrum alone. The index leaves out the defects' absorption, below the Tauc gap or under 0.25 eV in r²SCAN. A nearly gapless cell's index can be a fifth from the others'.", "check_against_measurements": {"summary": "Against measurements on chalcogenide films and glasses, this method's mean error, and its root-mean-square error in a change, were: density 3% low and 4% (32 cases, and 1 with no value); Young's modulus 14% low and 20% (32 cases); index 7% high and 11% (18 cases); dielectric constant κ 4% high and 24% (8 cases, and 2 with no value); Tauc gap 22% low and 29% (27 cases). Over amorphous materials of all sorts, they were 1% high and 2% for 50 bond lengths, and 1% high and 13% for 53 coordination numbers. Between like materials the Tauc gap did no better than predicting no change. There were too few cases to judge dielectric constant κ. No formation energy or thermal conductivity was compared.", "properties": {"density": {"bar": "met", "least_change_taken_as_resolved": "10%"}, "Young's modulus": {"bar": "missed, with an error in a change of 20%, against a bar of 13% and 44% for predicting no change", "least_change_taken_as_resolved": "22%"}, "refractive index": {"bar": "missed, with an error in a change of 11%, against a bar of 3.5% and 22% for predicting no change", "least_change_taken_as_resolved": "13%"}, "mean bond length": {"bar": "missed, with an error in a change of 2.7% among films, against a bar of 2% and 22% for predicting no change", "least_change_taken_as_resolved": "4%"}, "mean coordination number": {"bar": "missed, with an error in a change of 13% (15% among films), against a bar of 10% and 69% for predicting no change", "least_change_taken_as_resolved": "17%"}}, "failed": {"Tauc gap, between like materials": "an error in a change of 29%, against a bar of 9% and 24% for predicting no change"}}, "atoms_in_the_cell": {"Ge": 43, "Sb": 18, "Se": 36}, "density_g_per_cm3": 5.285, "youngs_modulus_gpa": 38.904, "mean_coordination": 3.155, "mean_bond_length_angstrom": 2.562, "formation_energy_ev_per_atom": -0.036, "refractive_index": 4.429, "tauc_gap_ev": 0.34, "bulk_modulus_gpa": 28.582, "shear_modulus_gpa": 15.279, "hse06_gap_between_levels_at_gamma_ev": 0.676, "failures": ["It gave no response to a field. Its gap in r²SCAN is under 0.25 eV, which is too narrow for a finite field."], "structure_from_the_learned_potential": {"cubic_cell_side_angstrom": 13.869, "positions_angstrom": {"Ge": [[12.709, 12.934, 4.17], [2.287, 7.267, 1.373], [1.902, 12.97, 9.983], [11.951, 3.343, 6.786], [10.172, 3.38, 5.041], [7.736, 0.593, 6.535], [5.003, 3.836, 12.379], [6.467, 9.878, 9.016], [11.492, 8.302, 1.051], [9.36, 1.922, 9.584], [5.23, 0.782, 9.232], [4.774, 10.424, 2.733], [1.621, 5.996, 6.806], [7.06, 6.251, 3.799], [13.334, 0.308, 12.278], [5.804, 13.729, 4.961], [9.886, 11.755, 7.193], [11.802, 1.939, 8.832], [12.438, 8.754, 5.448], [2.535, 0.402, 2.651], [3.169, 10.728, 12.789], [6.779, 2.761, 2.385], [7.613, 0.217, 8.951], [11.472, 6.185, 2.482], [4.852, 1.468, 11.602], [10.217, 13.271, 3.835], [0.236, 3.893, 3.812], [2.327, 6.598, 9.267], [8.71, 11.479, 4.957], [0.032, 0.294, 2.298], [8.082, 3.01, 6.199], [5.806, 7.442, 0.014], [13.596, 12.678, 6.583], [11.875, 2.355, 12.415], [13.207, 2.692, 1.847], [9.23, 9.3, 11.329], [8.318, 11.705, 9.209], [5.383, 6.983, 7.753], [13.557, 13.848, 8.866], [11.043, 10.364, 2.326], [2.849, 2.696, 1.752], [4.879, 3.779, 0.996], [3.249, 8.918, 5.739]], "Sb": [[10.807, 6.339, 11.48], [2.767, 5.069, 11.434], [5.958, 11.071, 5.148], [5.954, 4.844, 9.31], [2.376, 12.047, 6.093], [13.606, 6.443, 12.312], [2.143, 1.035, 11.737], [3.229, 0.788, 5.258], [6.52, 12.173, 13.684], [3.839, 12.34, 1.061], [4.351, 2.881, 7.868], [11.478, 4.252, 0.515], [3.999, 12.291, 8.553], [8.655, 4.374, 8.449], [1.941, 3.0, 9.614], [8.549, 3.555, 0.383], [10.62, 7.113, 7.006], [9.757, 5.967, 4.518]], "Se": [[13.643, 12.78, 0.33], [13.451, 8.702, 13.707], [6.584, 0.852, 13.069], [12.296, 12.723, 10.624], [0.961, 8.437, 6.675], [7.231, 4.596, 12.024], [10.079, 12.342, 1.506], [1.34, 10.992, 11.29], [12.163, 10.704, 7.184], [12.576, 5.516, 7.575], [7.175, 8.32, 10.854], [3.36, 8.303, 13.135], [6.412, 0.358, 2.687], [2.78, 9.098, 3.16], [4.569, 6.066, 1.825], [13.229, 10.74, 3.297], [10.28, 1.815, 3.197], [1.078, 3.383, 0.311], [0.07, 2.537, 5.793], [7.221, 8.348, 7.121], [9.135, 11.651, 11.508], [0.408, 7.734, 10.141], [3.931, 8.419, 9.035], [11.056, 8.563, 10.036], [8.086, 5.89, 1.553], [9.643, 1.618, 11.949], [9.615, 7.992, 13.396], [5.14, 11.466, 11.597], [10.271, 0.221, 6.602], [6.498, 9.311, 1.516], [6.375, 3.841, 4.619], [12.528, 3.633, 10.509], [13.58, 6.26, 3.688], [4.062, 6.46, 5.8], [9.686, 9.444, 4.089], [2.598, 3.959, 3.785]]}}, "structure_relaxed_by_dft": {"cubic_cell_side_angstrom": 13.685, "positions_angstrom": {"Ge": [[12.633, 12.769, 4.017], [2.248, 7.242, 1.249], [1.796, 12.977, 10.056], [11.808, 3.275, 6.754], [10.047, 3.241, 4.987], [7.662, 0.632, 6.487], [5.148, 3.952, 12.194], [6.308, 9.753, 8.8], [11.303, 8.208, 0.929], [9.183, 1.859, 9.602], [5.098, 0.803, 9.108], [4.735, 10.31, 2.777], [1.45, 5.839, 6.608], [6.978, 6.268, 3.914], [13.109, 13.624, 11.907], [5.786, 13.636, 4.88], [9.777, 11.541, 7.161], [11.583, 1.868, 8.79], [12.182, 8.602, 5.306], [2.523, 0.411, 2.492], [3.122, 10.687, 12.684], [6.946, 2.884, 2.592], [7.471, 0.188, 8.878], [11.304, 6.09, 2.358], [4.838, 1.562, 11.452], [10.128, 13.042, 3.82], [0.251, 3.677, 3.729], [2.273, 6.479, 9.044], [8.533, 11.305, 4.943], [0.06, 0.269, 2.098], [7.973, 3.033, 6.232], [6.051, 7.228, 0.257], [13.318, 12.596, 6.465], [11.932, 2.149, 12.38], [12.941, 2.62, 1.684], [9.042, 9.064, 11.091], [8.162, 11.506, 9.106], [5.277, 6.915, 7.503], [13.225, 13.565, 8.872], [10.866, 10.213, 2.253], [2.913, 2.726, 1.65], [5.035, 3.757, 1.017], [3.15, 8.817, 5.655]], "Sb": [[10.655, 6.01, 11.363], [2.767, 5.149, 11.37], [5.763, 10.998, 5.23], [5.792, 4.8, 9.063], [2.33, 11.996, 5.97], [13.475, 6.416, 12.012], [2.264, 1.131, 11.928], [3.19, 0.911, 5.108], [6.616, 11.906, 13.337], [4.006, 12.282, 1.086], [4.135, 2.872, 7.724], [11.218, 4.36, 0.258], [3.807, 12.164, 8.476], [8.611, 4.344, 8.469], [1.869, 2.949, 9.704], [8.466, 3.412, 0.174], [10.356, 6.986, 6.963], [9.648, 5.801, 4.439]], "Se": [[13.469, 12.396, 0.273], [13.254, 8.669, 13.389], [6.576, 0.807, 12.872], [11.819, 12.216, 10.279], [0.855, 8.299, 6.537], [7.466, 4.745, 11.855], [9.88, 12.182, 1.461], [1.335, 10.823, 11.106], [12.022, 10.515, 7.108], [12.38, 5.459, 7.612], [6.948, 8.161, 10.603], [3.447, 8.335, 12.956], [6.375, 0.395, 2.623], [2.692, 9.057, 3.083], [4.488, 6.015, 1.863], [13.057, 10.496, 3.234], [10.102, 1.706, 3.123], [1.096, 3.689, 0.424], [0.177, 2.47, 5.862], [7.117, 8.278, 6.853], [8.97, 11.425, 11.433], [0.37, 7.715, 9.872], [3.815, 8.381, 8.777], [10.824, 8.465, 9.737], [7.901, 5.841, 1.625], [9.615, 1.466, 11.968], [9.367, 7.821, 13.165], [5.063, 11.316, 11.356], [10.196, 0.177, 6.516], [6.579, 9.176, 1.826], [6.145, 3.921, 4.866], [12.353, 3.556, 10.424], [13.4, 6.073, 3.598], [3.895, 6.357, 5.607], [9.514, 9.275, 4.04], [2.644, 3.855, 3.776]]}}, "run_times": ["melt and quench on a learned NEP in LAMMPS, and an anneal on PET-MAD-S 1.6, 6 runs (97 to 103 atoms): 822 to 1,546 s each on 4 vCPUs (AMD EPYC, Intel Xeon).", "r²SCAN+rVV10 relaxation in VASP, 6 runs (97 to 103 atoms): 530 to 1,042 s each on 16 vCPUs (AMD EPYC, Intel Xeon).", "r²SCAN response to a field in VASP, with no result, 3 runs: 70 to 5,368 s each on 16 vCPUs (AMD EPYC, Intel Xeon).", "r²SCAN+rVV10 elastic constants in VASP, 5 runs (97 to 103 atoms): 840 to 1,307 s each on 16 vCPUs (AMD EPYC, Intel Xeon).", "HSE06 levels in VASP, 4 runs (97 to 103 atoms): 206 to 257 s each on 16 vCPUs (AMD EPYC).", "r²SCAN optical spectrum in VASP, 4 runs (97 to 103 atoms): 292 to 614 s each on 16 vCPUs (AMD EPYC, Intel Xeon).", "r²SCAN response to a field in VASP (103 atoms): 1,457 s on 16 vCPUs (Intel Xeon).", "r²SCAN+rVV10 force constants in VASP (103 atoms): 703 s on 16 vCPUs (AMD EPYC).", "r²SCAN+rVV10 elastic constants in VASP, with no result: 267 s on 16 vCPUs (AMD EPYC)."]}